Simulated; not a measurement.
{"formula": "BaSrSb2", "space_group": "P-62m", "property": "electric field gradients and quadrupole couplings", "method": {"name": "r²SCAN+rVV10", "program": "dft", "known_error": "In our tests on 74 crystals, 83 quadrupole couplings of various elements lay typically 10% from the measured ones, and within 25% four times in five, though small ones can be far off."}, "notes": ["The gradients are for atoms at rest. Vzz is the tensor's principal value of largest size. A coupling is the size of eQVzz/h, for the isotope's tabulated quadrupole moment Q (Stone, IAEA, INDC(NDS)-0833, 2021). A site's number counts its element's sites in the structure's order.", "Spin–orbit coupling is left out, which can move the gradients at and beside Sb. In our tests it moved some heavy elements' by next to nothing, and Bi's in Bi₂Se₃ by over half.", "The remaining notes are on the crystal's structure and ground state.", "With spin–orbit coupling a gap in r²SCAN+rVV10 is usually too narrow, so it needn't be nearer the real one than the gap without."], "caution": "The crystal's structure or ground state is in some doubt; see the notes after the results.", "structure": {"cell": {"a": 9.018, "c": 6.819}, "sites": [["Ba", "3f", 0.3526, 0, 0], ["Sr", "3g", 0.6843, 0, 0.5], ["Sb", "2e", 0, 0, 0.2154], ["Sb", "4h", "1/3", "2/3", 0.2887]], "relaxed_in": "r²SCAN+rVV10", "starting_structure": "a calculated one from the Open Quantum Materials Database"}, "values": {"sites": {"Ba": {"Vzz_1e21_V_per_m2": -3.13, "asymmetry": 0.24, "isotope": "137Ba", "quadrupole_coupling_size_MHz": 17.9, "highest_NQR_line_MHz": 9.02}, "Sr": {"Vzz_1e21_V_per_m2": -1.59, "asymmetry": 0.12, "isotope": "87Sr", "quadrupole_coupling_size_MHz": 11.7, "highest_NQR_line_MHz": 1.95}, "Sb1": {"Vzz_1e21_V_per_m2": 48.1, "asymmetry": 0.0, "Vzz_axis": "along c (towards a neighbouring Sb)", "isotope": "121Sb", "quadrupole_coupling_size_MHz": 631, "highest_NQR_line_MHz": 189}, "Sb2": {"Vzz_1e21_V_per_m2": 45.5, "asymmetry": 0.0, "Vzz_axis": "along c (towards a neighbouring Sb)", "isotope": "121Sb", "quadrupole_coupling_size_MHz": 598, "highest_NQR_line_MHz": 179}}}, "ground_state": {"method": "r²SCAN+rVV10", "program": "dft", "energy_above_hull_meV_per_atom": 14, "magnetic_order": "none"}, "notes_on_the_results": {"notes": ["By Löwdin's projections, Sb1's p orbital along the axis of Vzz holds 0.92 electrons, and the two across it 1.44 each on average; Sb2's p orbital along the axis of Vzz holds 0.92 electrons, and the two across it 1.45 each on average. These counts move charge from anions to cations, so they compare only between sites with like neighbours, and to about 0.03 electron. In our tests such counts followed large changes of a gradient, but not always those of about 10%.", "The remaining notes are on the crystal's structure and ground state.", "In r²SCAN+rVV10, a gap as narrow as this crystal's is often half the real one, or less."]}, "run_times": {"this_property": ["r²SCAN+rVV10 single point with electric field gradients (12 atoms, 96 k-points): 36 s on 4 vCPUs (AMD EPYC).", "r²SCAN+rVV10 single point (12 atoms, 96 k-points): 47 s on 4 vCPUs (AMD EPYC).", "Together these used 5.5 vCPU-minutes."]}}